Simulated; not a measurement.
{"film": "amorphous In–Ga–Sn–Zn oxide (In:Ga:Sn:Zn = 2:1:1:2)", "defect": "one added H", "series": "Added H atoms in amorphous In–Ga–Sn–Zn oxide (In:Ga:Sn:Zn = 2:1:1:2), from site to site", "method": "Plane-wave PAW DFT in our DFT code, at the one k-point (¼, ¼, ¼) and at the film's own fixed lattice. r²SCAN found the structures, with the middle of a smooth cutoff at 330 eV in the searches and then at 540 eV. HSE06, DD-PBE0 and HISS are single points at those structures, at 510 eV. DD-PBE0 has 1/ε∞ = 0.259 of exact exchange, by the film's calculated ε∞, and HISS is a double range-separated hybrid. An even number of electrons was relaxed without spin, and then tested for a lower magnetic state in r²SCAN, but in the hybrids only at saddles with a narrow gap. \"HSE06, relaxed\" is no single point, but has each structure converged again in HSE06. At each charge DFT relaxed starting structures about the site, and for a full shell that stayed there a learned potential proposed more. The lowest form at the site was taken, which needn't be the lowest in the cell. Where hops were searched, it then settled, step by step, into any lower minimum that it reaches with its electrons kept, either over less than 0.2 eV or, if that minimum is no hop away, by a way no higher than its lowest hop. Values are for the settled form unless they say otherwise. H was searched throughout one sphere, of radius 3.5 Å about an O, so its forms lie at different places. At +1 it's a hydroxyl. At −1 it was searched as H⁻ on metal, and separately as a hydroxyl beside two electrons that metals trap within 4.2 Å of the H, and a level takes the lower of those in each method unless it says otherwise. That second search mostly began by drawing two metals together as the O between them made way, or by making room for a lone pair on any Sn, Sb or Ge. It had no learned potential, hops or settling, so how fast its form arises is unknown, and charge 0 wasn't started from it. A formation energy has the Fermi level at the conduction edge, counts O from ½O₂ and H from ½H₂ at rest, and has Kumagai and Oba's correction for a charge's images. A level (q/q′) is the Fermi level at which those charges tie. Levels are counted from the same method's conduction edge in the perfect cell, with its atoms at rest, so a negative one is in the gap and a positive one in the band. That edge is at Γ, from a 2×2×2 mesh. Electrons that spread over more than a quarter of the atoms are the band's, and give no value. Atoms' shares and charges, lengths and harmonic wavenumbers are r²SCAN's. A free energy adds the ideal gas and three modes for each atom that comes or goes, and no other change in the film's vibrations or edges. To see whether the glass itself had relaxed, each full shell's form was undone, with any missing O put back in the best of up to 25 holes. A form one hop away wasn't, and may include such a gain. It's the end of one of the lowest few hops, and others may end lower. A metal counts as bonded to O and to H within 2.65 and 2.45 Å for In, 2.35 and 2.2 Å for Ga, 2.6 and 2.35 Å for Sn and 2.5 and 2.25 Å for Zn. A bond to O is broken or made if it passes that by 0.15 Å on both sides. Coordinates are in Å from the O, the vacant site, the H or the middle of two H.", "film's_making": "The film is modelled by 6 cubic and periodic cells of 145 atoms, with no surface and no hydrogen of their own. They're fully oxidised (In at +3, Ga at +3, Sn at +4, Zn at +2), so no cation dopes them, and they have no carriers. A learned potential cooled each from a melt, at 30 K/ps from 1,900 to 700 K, at no pressure. Its cations began mixed at random, and cells so small can't show whether they would separate. 1 more of this film's cells was dropped for beginning to crystallise. r²SCAN relaxed the cells to zero pressure, though a cube keeps a shear stress, mostly of 1 to 2 GPa, and aged them: it put a vacancy (neutral, and +2) or a proton at each O, or a hydride beside each metal atom, relaxed, undid that and relaxed again, and kept forms that were over 0.04 eV lower with no O–O or metal–metal bond. A wider search can still find lower ones. A sputtered or ALD film isn't made so, and its structure may differ.", "known_errors": "A random sample of defects was repeated, across some tens of amorphous oxides of In or Sn with various other cations. At the same structures, 34 r²SCAN levels differed in VASP by 0.03 eV, and 70 formation energies by 0.05 (root mean squares; 2 and 4% of the gap). From each method's conduction edge, 136 levels lay on average 0.53 eV higher in r²SCAN than in the RPA with G₀W₀'s edge, and 0.38 higher in HSE06 (20 and 14% of G₀W₀'s gap). DD-PBE0's and HISS's differed from the RPA's by 2 and 4% of it (root mean squares), though their gaps are 19 and 23% wider. None of those was a one-electron level, or that of a hydroxyl's own search. At 16 sites in ten oxides with other cations than In, Ga and Zn, about 50% more starts were added to r²SCAN's search for a hydroxyl at −1. Fourteen kept their energy within 0.05 eV. One came out 0.09 eV higher, and one 0.74 lower, which lowers its level by about a third of r²SCAN's gap. The following tests are of the same methods in amorphous In–Ga–Zn oxides. At 34 sites r²SCAN's search was repeated with twice the effort and another seed. Of their 60 forms, 49 kept their energy within 0.05 eV. Seven came out lower, by up to 0.4 eV (about 30% of r²SCAN's gap), and four higher, by up to 0.75. Forms in five compositions were relaxed again in cells eight times as large, in r²SCAN at the lower cutoff and with no new search. Some bare vacancies then gave their electrons to the band, and fell by 0.4 to 1.5 eV (30% of r²SCAN's gap or more), so the small cell can hold forms that a film wouldn't. They were all three neutral ones whose filled level lay within 0.3 eV of the conduction edge, three of 13 from there to 0.7, and seven of nine at +1 within 0.6, but none of 13 deeper forms. With electrons kept at the defect, 39 levels moved by 0.05 eV (root mean square; 4% of that gap), and 81 formation energies by 0.06, but 20 others, in which more than five atoms move over 0.5 Å, by 0.18 (15%). Those tests were made before the hydroxyl was searched at −1. With about twice the starts its energy stayed within 0.05 eV at 17 of 24 sites, fell at six, by up to 0.3 eV (about 25% of r²SCAN's gap), and rose at one, by 0.4. A site then also starts from the whole cell's other minima, which lowered about one in eight, by a median of 0.3 eV and up to 1.2. Others may be missed by as much. In cells eight times as large, 20 forms with two electrons trapped beside one H were relaxed again too. Five of the nine whose filled level lay over r²SCAN's conduction edge or within 0.3 eV of it gave them to the band, but none of 11 deeper ones. With their electrons kept, their levels moved by 0.05 eV (root mean square; 3% of r²SCAN's gap). With the hydroxyl, 13 r²SCAN levels differed in VASP by 0.02 eV (2% of the gap), and 11 lay on average 0.57 eV over the RPA's, HSE06's 0.36 over, DD-PBE0's 0.04 under and HISS's 0.06 over (19, 12, 1 and 2% of G₀W₀'s gap). The correction for images puts its whole charge at the H, which by a model of two point charges lowers its level by about 0.02 eV.", "lab_check": "Nothing that this method gives for defects in this film has been checked against measurements. Against six measured amorphous oxides with Sn or Mg, HSE06's gaps were on average 31% too narrow, and HISS's and DD-PBE0's 12 and 15% off (root mean squares). What follows is of the same method in oxides of In, Ga and Zn alone. We found no measured thermodynamic level or formation energy of this defect in an amorphous film, so those and their trends with composition are unchecked. r²SCAN and HSE06 make H a shallow donor in crystalline ZnO, In₂O₃ and β-Ga₂O₃, as H or muonium is observed to be, while DD-PBE0 and HISS put its (+1/−1) level 0.3 eV under β-Ga₂O₃'s conduction edge. In dense amorphous InGaZnO₄ each method makes the lowest H⁺ stabler than the lowest H⁻ up to the conduction edge, in all eight cells, and in HSE06 no neutral atom was stable at any of 58 sites, as measured carriers and muons imply. A hydroxyl beside two trapped electrons, which was searched after that check, is stabler than the cell's lowest H⁺ at the edge in one of them in DD-PBE0 and HISS, and in none in r²SCAN or HSE06. With no bar set, H⁻'s filled level there (at the 50 or so sites where it stood out from the valence band) was on average 27% shallower in HSE06 than a measured state that grows with H but may be OH's, and 3 to 6% deeper in HISS and DD-PBE0. Five of hydrogen's harmonic wavenumbers in crystalline ZnO and In₂O₃ were 5.3% from measured ones in r²SCAN (root mean square, with the stretches' anharmonicity taken out), which just misses our bar of 5%. HSE06's gap of amorphous InGaZnO₄ is 21% under measured ones, and DD-PBE0's and HISS's are 8 to 9% over.", "cell": {"atoms": "In20 Ga10 Sn10 Zn20 O85", "side_Å": 12.07, "film's_density_g/cm³": 6.36}, "site": "cell 1, site 104, an O that was chosen at random, apart from its cell's others", "cell's_gap_eV": {"r²SCAN": 1.35, "HSE06": 2.42, "DD-PBE0": 3.2, "HISS": 3.37, "HSE06, relaxed": 2.49}, "calculated_static_permittivity_in_the_correction": 14.9, "charges": [{"charge": "+1", "starting_structures": "58, of which 3 went to another place or bonding", "hydrogen_is": "a hydroxyl", "hydrogen": [{"nearest_O_Å": 0.983, "next_O_Å": 2.02, "between_those_O_Å": 2.88, "nearest_O's_metals": "Zn at 2.07 Å (4 O), In at 2.27 Å (6 O), In at 2.27 Å (6 O)", "Bader_charge_e": 0.61}], "from_the_chosen_site_Å": 2.98, "film's_change": {"furthest_move": "O by 0.58 Å", "move_over_0.5_Å": "1 O", "bonds_broken": "1 Zn–O"}, "atoms_within_3.5_Å_xyz": "H 0.00 0.00 0.00; O 0.73 0.49 -0.44; O -0.74 -1.83 0.41; Zn 2.00 -1.15 -0.44; O -2.38 0.17 1.04; In 0.45 2.68 0.06; In 0.24 0.78 -2.64; O 0.01 1.98 2.03; O -1.72 -0.06 -2.29; O 2.14 -1.39 1.51; In -0.67 -2.38 -1.79; Zn 1.58 0.37 2.64; O -0.18 -0.75 3.05; Sn -1.86 -1.48 2.11; O 1.07 -1.16 -2.81; O 1.26 -2.94 -0.83; In -3.24 -0.36 -0.79; O -1.88 2.77 0.22; O -0.17 2.74 -2.02; In 0.72 -3.13 1.24; Sn -2.06 1.87 2.08", "H's_wavenumbers_cm⁻¹": [3430, 932, 870], "formation_energy_eV": {"r²SCAN": -1.2, "HSE06": -1.08, "DD-PBE0": -0.75, "HISS": -0.74, "HSE06, relaxed": -1.04}, "of_which_the_images'_correction_in_r²SCAN_eV": 0.11, "to_add_for_a_free_energy_eV": {"for its H, against 0.05 bar of H₂": {"100 °C": 0.44}}}, {"charge": "0", "searched_without": "any start from the hydroxyl beside trapped electrons, which with one electron may be a form too, and the lowest", "starting_structures": "2, of which 2 gave electrons to the conduction band", "no_form": "r²SCAN found none here, and the hybrids weren't tried."}, {"charge": "−1", "searched_as": "H⁻ on metal", "starting_structures": "45, of which 1 went to another place or bonding and 18 gave electrons to the conduction band", "hydrogen_is": "H on metal", "hydrogen": [{"nearest_O_Å": 2.61, "its_metals": "In at 1.88 Å (4 O), In at 1.88 Å (5 O)", "Bader_charge_e": -0.42}], "from_the_chosen_site_Å": 2.69, "film's_change": {"furthest_move": "O by 0.75 Å", "move_over_0.5_Å": "1 O", "bonds_broken": "2 In–O"}, "atoms_within_3.5_Å_xyz": "H 0.00 0.00 0.00; In -1.15 -0.17 1.47; In -0.07 0.05 -1.88; O 1.18 -1.61 -1.68; O -1.22 2.35 -0.11; O -2.65 -0.14 0.00; O 0.65 -0.04 2.64; O -1.11 -2.57 0.22; O 1.27 1.86 -1.69; O 2.84 0.00 0.24; Zn 1.90 1.24 2.01; Ga -2.63 -1.89 -0.61; O -1.44 1.62 2.59; O -1.66 1.17 -2.71; Ga 2.88 1.60 -0.81; O -1.83 -1.55 -2.42; Sn -2.85 1.60 -1.10", "H's_wavenumbers_cm⁻¹": [1551, 888, 667], "highest_filled_Kohn–Sham_level_with_over_8%_on_H,_where_near_or_over_the_valence_edge_eV": {"r²SCAN": -1.07, "HSE06": -1.95, "DD-PBE0": -2.71, "HISS": -2.81, "HSE06, relaxed": -2.0}, "formation_energy_eV": {"r²SCAN": 1.39, "HSE06": 1.29, "DD-PBE0": 0.94, "HISS": 0.89, "HSE06, relaxed": 1.24}, "of_which_the_images'_correction_in_r²SCAN_eV": 0.11, "to_add_for_a_free_energy_eV": {"for its H, against 0.05 bar of H₂": {"100 °C": 0.31, "250 °C": 0.43}}}, {"charge": "−1", "searched_as": "a hydroxyl beside two trapped electrons", "starting_structures": "106, of which 55 gave electrons to the conduction band, 4 trapped their charge elsewhere in the film and 3 went to another place or bonding", "hydrogen_is": "a hydroxyl", "hydrogen": [{"nearest_O_Å": 0.979, "next_O_Å": 2.2, "between_those_O_Å": 3.08, "nearest_O's_metals": "Sn at 2.21 Å (6 O), In at 2.31 Å (5 O), In at 2.41 Å (7 O)", "Bader_charge_e": 0.59}], "trapped_electrons": {"of_the_highest_filled_level": "In with 4 O has 23% (and gains 0.66 e), In with 5 O has 14% (and gains 0.38 e)", "closest_of_those_metals": "In–In at 2.77 Å, against 3.98 in the perfect film"}, "from_the_chosen_site_Å": 2.86, "film's_change": {"furthest_move": "In by 1.39 Å", "move_over_0.5_Å": "1 In and 3 O", "bonds_broken": "3 In–O and 1 Ga–O", "bonds_made": "1 In–O"}, "atoms_within_3.5_Å_xyz": "H 0.00 0.00 0.00; O -0.34 -0.92 0.04; O 1.36 1.46 -0.93; O -2.01 0.96 0.63; Zn 2.37 -0.19 -0.83; Sn -1.66 -0.68 1.80; O 0.07 0.05 2.66; In -0.23 -1.52 -2.29; In 1.30 -2.30 0.90; O 2.60 -0.39 1.11; O 1.68 -2.04 -1.17; O -1.24 0.72 -2.65; In -2.89 0.41 -1.23; O 0.43 2.76 1.67; Zn 2.02 1.29 2.22; O -2.38 -1.68 -1.82; In 0.73 1.63 -2.98", "H's_wavenumbers_cm⁻¹": [3504, 1018, 823], "trapped_electrons'_Kohn–Sham_level_eV": {"r²SCAN": 0.02, "HSE06": -0.49, "DD-PBE0": -1.2, "HISS": -0.98, "HSE06, relaxed": -0.62}, "formation_energy_eV": {"r²SCAN": 0.86, "HSE06": 0.61, "DD-PBE0": 0.28, "HISS": 0.22, "HSE06, relaxed": 0.57}, "of_which_the_images'_correction_in_r²SCAN_eV": 0.05, "to_add_for_a_free_energy_eV": {"for its H, against 0.05 bar of H₂": {"100 °C": 0.45}}, "relaxed_at_+1,_in_r²SCAN_at_the_lower_cutoff": {"over_the_form_given_at_+1_eV": 0.17, "film's_furthest_atom_from_its_first_place_Å": 0.74}}], "level_(+1/−1)_from_the_conduction_edge_eV": {"r²SCAN": 1.03, "HSE06": 0.84, "DD-PBE0": 0.51, "HISS": 0.48, "HSE06, relaxed": 0.8}, "that_level_with_each_form_at_−1_eV": {"searched as H⁻ on metal": {"r²SCAN": 1.3, "HSE06": 1.18, "DD-PBE0": 0.84, "HISS": 0.82, "HSE06, relaxed": 1.14}, "searched as a hydroxyl beside two trapped electrons": {"r²SCAN": 1.03, "HSE06": 0.84, "DD-PBE0": 0.51, "HISS": 0.48, "HSE06, relaxed": 0.8}}, "stable_charge_at_the_conduction_edge,_before_any_hop": {"r²SCAN": "+1", "HSE06": "+1", "DD-PBE0": "+1", "HISS": "+1", "HSE06, relaxed": "+1"}, "those_methods_agree_on_it": true, "notes": ["In the second form at −1, in r²SCAN, the highest filled level lies over the conduction edge or within 0.3 eV of it, so in a larger cell the band may take its electrons."], "note_on_the_runs": "A run of rough relaxations has up to four, with the time of all and the steps of the longest.", "run_times": ["rough r²SCAN relaxations of a search, in our DFT code, 61 runs (145 to 146 atoms): 44 to 1,240 s each on 4 vCPUs (AMD EPYC, Intel Xeon).", "relaxations with a learned potential, and not DFT, 2 runs (146 atoms): 3 to 6 s each on one shared H100.", "r²SCAN relaxation and single point, in our DFT code, 5 runs (145 to 146 atoms): 133 to 492 s each on 8 vCPUs (AMD EPYC, Intel Xeon).", "single points in HSE06, DD-PBE0, HISS, with the search for lower states, in our DFT code, 4 runs (145 to 146 atoms): 36 to 50 s each on one H100.", "HSE06 relaxation and single point, in our DFT code, 4 runs (145 to 146 atoms): 22 to 40 s each on one H100.", "r²SCAN force constants by finite differences, in our DFT code, 3 runs (146 atoms): 178 to 902 s each on 8 vCPUs (AMD EPYC, Intel Xeon).", "the molecule H₂ in each method, in our DFT code (2 atoms): 61 s on one H200.", "single points in r²SCAN, HSE06, DD-PBE0, HISS, with the search for lower states, in our DFT code (145 atoms): 96 s on one H100.", "single points in HSE06, with the search for lower states, in our DFT code (145 atoms): 31 s on one H100."]}